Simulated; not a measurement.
{"formula": "K2NaTlCl6", "space_group": "P2_1/c", "property": "electric field gradients and quadrupole couplings", "method": {"name": "r²SCAN+rVV10", "program": "dft", "known_error": "In our tests on 74 crystals, 83 quadrupole couplings of various elements lay typically 10% from the measured ones, and within 25% four times in five, though small ones can be far off."}, "notes": ["The gradients are for atoms at rest. Vzz is the tensor's principal value of largest size. A coupling is the size of eQVzz/h, for the isotope's tabulated quadrupole moment Q (Stone, IAEA, INDC(NDS)-0833, 2021). A site's number counts its element's sites in the structure's order.", "Spin–orbit coupling is left out, which can move the gradients at and beside Tl. In our tests it moved some heavy elements' by next to nothing, and Bi's in Bi₂Se₃ by over half.", "We haven't compared a gradient at Tl with measurement, so the known error doesn't cover it.", "The remaining notes are on the crystal's structure and ground state.", "The gap of a halide in r²SCAN+rVV10 is typically 25 to 35% too narrow, by our tests."], "caution": "Some of these results are doubtful; see the notes after them.", "values": {"sites": {"K": {"Vzz_1e21_V_per_m2": -0.69, "asymmetry": 0.16, "isotope": "39K", "quadrupole_coupling_size_MHz": 1.01, "highest_NQR_line_MHz": 0.508}, "Na": {"Vzz_1e21_V_per_m2": 0.167, "asymmetry": 0.65, "isotope": "23Na", "quadrupole_coupling_size_MHz": 0.419, "highest_NQR_line_MHz": 0.224}, "Tl": {"Vzz_1e21_V_per_m2": 2.43, "asymmetry": 0.82}, "Cl1": {"Vzz_1e21_V_per_m2": 13.1, "asymmetry": 0.02, "Vzz_axis": "towards a neighbouring Tl", "isotope": "35Cl", "quadrupole_coupling_size_MHz": 25.8, "highest_NQR_line_MHz": 12.9}, "Cl2": {"Vzz_1e21_V_per_m2": 13.1, "asymmetry": 0.08, "Vzz_axis": "towards a neighbouring Tl", "isotope": "35Cl", "quadrupole_coupling_size_MHz": 25.8, "highest_NQR_line_MHz": 12.9}, "Cl3": {"Vzz_1e21_V_per_m2": 13.7, "asymmetry": 0.12, "Vzz_axis": "towards a neighbouring Tl", "isotope": "35Cl", "quadrupole_coupling_size_MHz": 27.0, "highest_NQR_line_MHz": 13.5}}}, "structure": {"cell": {"a": 7.041, "b": 7.494, "c": 12.356, "beta": 124.35}, "sites": [["K", "4e", 0.2222, 0.081, 0.7506], ["Na", "2a", 0, 0, 0], ["Tl", "2d", 0.5, 0, 0.5], ["Cl", "4e", 0.1473, 0.1867, 0.4504], ["Cl", "4e", 0.269, 0.7037, 0.4509], ["Cl", "4e", 0.3572, 0.0213, 0.2564]], "relaxed_in": "r²SCAN+rVV10", "starting_structure": "a calculated one from the Alexandria database"}, "ground_state": {"method": "r²SCAN+rVV10", "program": "dft", "energy_above_hull_meV_per_atom": 0, "magnetic_order": "none"}, "notes_on_the_results": {"notes": ["By Löwdin's projections, Cl1's p orbital along the axis of Vzz holds 1.70 electrons, and the two across it 1.94 each on average; Cl2's p orbital along the axis of Vzz holds 1.70 electrons, and the two across it 1.94 each on average; Cl3's p orbital along the axis of Vzz holds 1.69 electrons, and the two across it 1.94 each on average. These counts move charge from anions to cations, so they compare only between sites with like neighbours, and to about 0.03 electron. In our tests such counts followed large changes of a gradient, but not always those of about 10%.", "Where the asymmetry is near 1, Vzz's sign and axis say little.", "The remaining notes are on the crystal's structure and ground state.", "Learned potentials relaxed some other structures of this formula and put them higher, and DFT didn't calculate them, so one may still be lower."]}, "run_times": {"this_property": ["r²SCAN+rVV10 single point with electric field gradients (20 atoms, 72 k-points): 8 s on 16 vCPUs (AMD EPYC).", "r²SCAN+rVV10 single point (20 atoms, 72 k-points): 33 s on 16 vCPUs (Intel Xeon).", "Together these used 11 vCPU-minutes."]}}